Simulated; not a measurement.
{"formula": "BaSr12Ca3", "space_group": "P4/mmm", "property": "electric field gradients and quadrupole couplings", "method": {"name": "r²SCAN", "program": "dft", "known_error": "In our tests on 74 crystals, none a known magnet or with a U, 83 quadrupole couplings lay typically 10% from the measured ones, but small ones can be far off, and in four salts with nearly degenerate d orbitals Fe's Mössbauer splittings were mostly 1.6 to 3 times too large."}, "notes": ["The gradients are those of the magnetic state, whose order, uneven filling of the orbitals or slight distortion can give a site a gradient or an asymmetry that the structure's symmetry forbids."], "caution": "Some of these results are doubtful; see the notes after them.", "structure": {"cell": {"a": 6.016, "c": 24.264}, "sites": [["Ba", "1a", 0, 0, 0], ["Sr", "1c", 0.5, 0.5, 0], ["Sr", "1d", 0.5, 0.5, 0.5], ["Sr", "2h", 0.5, 0.5, 0.2574], ["Sr", "4i", 0, 0.5, 0.1339], ["Sr", "4i", 0, 0.5, 0.3787], ["Ca", "1b", 0, 0, 0.5], ["Ca", "2g", 0, 0, 0.2563]], "relaxed_in": "r²SCAN", "starting_structure": "a calculated one from the Alexandria database"}, "values": {"sites": null}, "ground_state": {"method": "r²SCAN", "program": "dft", "energy_above_hull_meV_per_atom": 24, "magnetic_order": "ferromagnetic", "kind_of_order_is_decided_in_this_method": false}, "notes_on_the_results": {"notes": ["The gradients are for atoms at rest. Vzz is the tensor's principal value of largest size, in 10²¹ V/m², and η its asymmetry. C_Q is the size of eQVzz/h, for ¹³⁷Ba, which has spin 3/2 and Q = +236 mb (Stone, IAEA, INDC(NDS)-0833, 2021). A site's number counts its element's sites in the structure's order. None is given as a value, since a gradient at Ba didn't settle.", "The gradient at Ba didn't settle, since its Vzz of about −0.45 changes by 0.50 on a coarser mesh of k-points.", "Vzz at other sites: Sr1 −2.20, Sr2 +0.59, Sr3 +0.50, Sr4 −0.62, Sr5 −0.34, Ca1 +0.18, Ca2 −0.04. Vzz at Sr2, Sr3, Sr4, Sr5 and Ca1 is unsure, since it changes much with the k-points.", "At another element's site that isn't called unsure, a coarser mesh of k-points may change the gradient by up to a quarter, or by 0.04 × 10²¹ V/m² where it is small.", "The remaining notes are on the crystal's structure and ground state.", "The magnetic order is undecided, since a rougher run with opposed spins, which are slight within the atomic spheres, ended near or below parallel spins and wasn't followed up. DFT often gives a metal weak moments that the real one lacks, so this one's may not be real."]}, "run_times": {"this_property": ["r²SCAN single point with electric field gradients, 2 runs (16 atoms, spin-polarised): 76 s (98 k-points) and 18 min (256 k-points) on 16 vCPUs (AMD EPYC)."]}}